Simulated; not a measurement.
{"formula": "ZrNbO4", "space_group": "P2_1/c", "property": "altermagnetism and spin splitting", "method": {"name": "r²SCAN", "program": "dft", "known_error": "Its classing of a given order agreed with a second analysis for all 137 antiferromagnets in our tests, so it is as sure as the calculated order and structure."}, "notes": ["These values belong to the calculated collinear order, which may well not be the real one, and another order would have others.", "The remaining notes are on the crystal's structure and ground state.", "Without a U, r²SCAN can turn an insulating oxide or halide with moments into a metal.", "r²SCAN can give a metal moments that are too large, or that the real one lacks, and can choose the wrong order."], "values": {"is_altermagnet": false, "largest_spin_moment_within_a_sphere_μB": 0.45, "best_other_order_less_best_altermagnet_meV_per_magnetic_atom": -23}, "structure": {"cell": {"a": 5.784, "b": 4.821, "c": 5.814, "beta": 112.94}, "sites": [["Zr", "2a", 0, 0, 0], ["Nb", "2d", 0.5, 0, 0.5], ["O", "4e", 0.1521, 0.1938, 0.3492], ["O", "4e", 0.3557, 0.7083, 0.6515]], "relaxed_in": "r²SCAN", "starting_structure": "a calculated one from the Alexandria database"}, "ground_state": {"method": "r²SCAN", "program": "dft", "energy_above_hull_meV_per_atom": 99, "magnetic_order": "antiferromagnetic"}, "notes_on_the_results": {"notes": ["In the calculated order, spins are parallel out to 4.82 Å, and opposed in all of the Nb–Nb pairs at 5.78 Å and in none at 5.81 Å. The real crystal's pattern can be another.", "It isn't an altermagnet, since a translation takes one spin's atoms to the other's, which makes the two spins' bands the same at every k-point. Of the orders that were searched, the best altermagnet lies 23 meV per Nb higher.", "The remaining notes are on the crystal's structure and ground state.", "Another structure of this formula, one from the Materials Project in space group C2/c, lies 19 meV per atom below the crystal.", "Against the structure on which the magnetic orders were first compared, the lowest one's relaxation shifts atoms by up to 0.05 Å."]}}